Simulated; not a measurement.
{"step": "TaCp(CO)2* → TaCp(CO)* + CO*", "abbreviations": {"Cp": "cyclopentadienyl, C5H5"}, "face": "TaSi₂(10-12)", "about": "Part of a network of reactions for the thermal atomic layer deposition of TaSi2 on itself. The slab was cut from the crystal at rev-vdW-DF2's lattice (a = 4.800, c = 6.586 Å), and is 7.6 Å thick, with its lowest 52% of atoms held and Si outermost. In rev-vdW-DF2 it had the lowest surface energy of 24 endings of 6 low-index faces that aren't polar, each in its smallest cell, at chemical potentials midway between those of the film's equilibria with its two neighbouring solids. In rev-vdW-DF2's tests of this slab with Cl, CO and an adatom, a finer k-mesh than the energies' moved an energy of adsorption by up to 0.009 eV (0.6%), a wider cell (where the site was the same) by 0.01 eV (0.7%), and more held layers by 0.06 eV (3.8%), where the percentages are of those energies' mean size.", "method": "Plane-wave PAW DFT in our DFT code. rev-vdW-DF2 made the structures and vibrations, from starts that learned potentials proposed, and r²SCAN+rVV10, optB88-vdW and RPBE are single points on those structures. optB88-vdW is close kin to rev-vdW-DF2, so their agreement shows little, and RPBE has no dispersion, so it binds large fragments too weakly. A star marks what is adsorbed. Each fragment is alone in its cell on a clean face, where a film that grows is crowded and rough. Energies are electronic, with no zero-point energy unless they say so. The slab is Ta36Si80, with its lowest 60 atoms held, in a cell of 2.04 nm² by 25 Å, with a dipole correction. Its k-mesh is 2×2 shifted for structures and 2×2 shifted for energies, which are extrapolated from a Gaussian smearing of 0.2 eV. Each energy had a search for lower electronic states. rev-vdW-DF2's also tested for a magnet, and the other methods have spin only where it found one. Wavenumbers are with the slab held still, so by the reduced mass the stretch of a bond to one of its atoms is too low, by up to about half where that atom is much the lighter. Reactants and products are each at their lowest found, and apart, from runs that aren't among those timed here. Atoms count as bonded within 1.22 times the sum of their covalent radii plus 0.1 Å, and hollows of different stacking aren't told apart.", "search": "The learned potential PET-MAD began 18 scans and 40 guesses with the bonds half made, and refined the lowest, which it also tried at 24 other places. Another learned potential climbed from 32 copies of the lowest tops. DFT tried 2 of the lowest paths, and a lower one may exist. Moves between sites and conformers are taken to be faster than the step. One calculator jumped between all these structures, which is the likely cause of any warning on its trajectory's energy.", "known_errors": ["Against 15 barriers of small molecules on Ru, Rh, Ir and NiAl, derived from measurements (three are those of functionals that match molecular beams, one of them RPBE), the mean absolute error was 0.41 eV (46% of the mean size) in rev-vdW-DF2, 0.50 (55%) in r²SCAN+rVV10, 0.35 (39%) in optB88-vdW and 0.16 (18%) in RPBE. On average rev-vdW-DF2 put the 7 from the gas 0.56 eV (77%) too low, the 5 splittings on the surface 0.29 eV (31%) too low and the 3 recombinations 0.28 eV (22%) too high. In rev-vdW-DF2, 29 differences between them of over 0.2 eV (0.87 on average) were 58% off, and 86% had the right sign. So rev-vdW-DF2 missed our pass mark (0.2 eV and 25%, with differences under 50% off and 85% right in sign). RPBE met it. Trends between faces are barely tested. No measured case had a halogen, a precursor or a large ligand, or was on Mo or a silicide.", "In all 26 whole reactions that were checked against tabulated enthalpies (of metal halides, carbonyls and RuO₄), all four methods put the way from the gaseous precursor to the film too far uphill, by a mean 1.6 to 1.9 eV a molecule (47% to 57% of the mean size). Their spread doesn't show this error, and how it's shared among the steps is unknown.", "A random 162 steps were searched again on PET-MAD alone, about three times as hard and from another seed. In rev-vdW-DF2 its top was over 0.1 eV lower (about 14% of a typical barrier) in 24, and that much higher in 11. Only 10 of the lower ones were converged saddles that lead to the products, and those were at most 0.5 eV lower.", "As a test of the program alone, VASP made r²SCAN+rVV10 single points on the same structures for 1099 steps of smaller fragments without spin. Its barriers differed from our DFT code's by a mean 0.004 eV (0.6% of their mean size), and by at most 0.03."], "outcome": "The top is a saddle that was converged on DFT's forces, with a negative curvature along its mode. DFT relaxations from its two sides gave the structures before and after it. Those could stop at 0.05 eV/Å, so either may be a shelf and no true minimum.", "top_above_the_reactants_eV": {"rev-vdW-DF2": 0.6, "r²SCAN+rVV10": 0.64, "optB88-vdW": 0.59, "RPBE": 0.37, "range": "0.27 eV, 49% of their mean size (0.05 eV without RPBE)"}, "reaction_energy_eV": {"rev-vdW-DF2": -0.53, "r²SCAN+rVV10": -0.62, "optB88-vdW": -0.49, "RPBE": -0.33, "range": "0.29 eV, 59% of their mean size (0.13 eV without RPBE)", "signs": "agree"}, "rates": {"about": "By transition-state theory, at kT/h over the highest in free energy of the top and the two sides, with no tunnelling, diffusion or count of equivalent paths. Where two fragments meet, a constant is per site, and is to be multiplied by both coverages. The adsorbate's atoms vibrate harmonically on a rigid slab, with imaginary modes and those under 50 cm⁻¹ raised to that, which understates the entropy of what is loosely bound.", "°C": [200, 300, 400], "forward": {"rev-vdW-DF2_zero_point_change_to_the_top_eV": 0.0, "rev-vdW-DF2_prefactor_over_the_top_at_300_°C_per_s": "2.6e+13", "log10_rate_constant_per_s": {"rev-vdW-DF2": [7.0, 8.2, 9.0], "r²SCAN+rVV10": [6.6, 7.8, 8.7], "optB88-vdW": [7.2, 8.3, 9.1], "RPBE": [9.5, 10.2, 10.7], "range": [2.9, 2.4, 2.0], "range_without_RPBE": [0.6, 0.5, 0.4]}}, "backward": {"rev-vdW-DF2_zero_point_change_to_the_top_eV": 0.0, "rev-vdW-DF2_prefactor_over_the_top_at_300_°C_per_s": "1.8e+13", "log10_rate_constant_per_s": {"rev-vdW-DF2": [1.2, 3.3, 4.8], "r²SCAN+rVV10": [-0.2, 2.2, 3.9], "optB88-vdW": [1.8, 3.8, 5.2], "RPBE": [5.7, 7.1, 8.0], "range": [5.9, 4.9, 4.1], "range_without_RPBE": [2.0, 1.6, 1.3]}}}, "in_rev-vdW-DF2": {"apart": {"TaCp(CO)2*": "Ta to 3 Si and 1 Ta; C to 1 Si and 2 Ta; O to 1 Ta", "TaCp(CO)*": "Ta to 3 Si and 2 Ta; C to 1 Si and 2 Ta; O to 1 Ta", "CO*": "C to 1 Ta"}, "along_the_path": {"before": {"eV_against_the_top_on_the_structures_mesh": -0.26, "parting_Ta1–C12_Å": 2.62, "bonded": "Ta to 3 Si and 1 Ta; C to 1 Si and 1 Ta"}, "top": {"eV_against_the_top_on_the_structures_mesh": 0.0, "parting_Ta1–C12_Å": 3.44, "bonded": "Ta to 3 Si and 1 Ta; C to 1 Ta"}, "after": {"eV_against_the_top_on_the_structures_mesh": -0.1, "parting_Ta1–C12_Å": 3.96, "bonded": "Ta to 3 Si and 1 Ta; C to 1 Ta"}}, "at_the_top": {"bonds_to_the_slab_Å": {"Ta1–Si(s)": [2.61, 2.61, 2.67], "Ta1–Ta(s)": [3.2], "C12–Ta(s)": [2.1]}, "own_bonds_Å": {"Ta1–C2": 2.4, "Ta1–C4": 2.42, "C2–C4": 1.42, "Ta1–C6": 2.4, "C4–C6": 1.42, "Ta1–C8": 2.38, "C6–C8": 1.42, "Ta1–C10": 2.38, "C2–C10": 1.43, "C8–C10": 1.43, "C12–O13": 1.18, "Ta1–C14": 2.06, "C14–O15": 1.16}, "bader_charge_e": 0.06, "bader_charges_e": {"Ta1": 1.37, "C2": -0.14, "C4": -0.12, "C6": -0.14, "C8": -0.16, "C10": -0.16, "C12": 0.62, "O13": -1.16, "C14": 0.7, "O15": -1.11}, "work_function_eV": {"clean": 4.95, "with_it": 4.58}, "d_band_centre_of_the_bonded_atoms_when_clean_eV": 0.59, "largest_move_of_a_slab_atom_Å": 0.28, "wavenumbers_cm-1": "87i 42 55 64 71 96 99 114 130 140 306 316 337 359 378 397 405 419 464 589 593 793 807 820 824 833 878 907 992 997 1044 1052 1104 1242 1334 1359 1407 1413 1801 1902 3115 3135 3139 3146 3156", "structure_Å": "Ta1 0.00 0.00 1.36; C2 0.85 -0.49 3.55; H3 0.55 -1.40 4.05; C4 0.21 0.78 3.64; H5 -0.67 1.00 4.24; C6 0.90 1.70 2.81; H7 0.67 2.76 2.69; C8 1.99 1.01 2.20; H9 2.72 1.43 1.52; C10 1.96 -0.35 2.66; H11 2.70 -1.11 2.43; C12 0.14 -3.39 0.83; O13 -0.17 -3.05 1.91; C14 -1.95 0.09 2.02; O15 -3.01 0.18 2.49; Ta(s) 0.85 0.83 -1.61; Si(s) -1.61 -0.35 -0.66; Si(s) 1.51 -1.35 -0.38; Si(s) -0.78 2.16 0.13; Ta(s) 0.67 -3.93 -1.14"}}, "notes": ["Whatever has over nine atoms other than H is in a wider cell than the rest. Each energy is taken against its own cell's clean slab."], "doubts": ["Some of these results are doubtful; see the notes after them."], "notes_on_the_results": {"doubts": ["TaCp(CO)2* moves an atom of the slab by 1.21 Å, so it doesn't simply lie on the face as that was cut.", "TaCp(CO)* moves an atom of the slab by 0.97 Å, so it doesn't simply lie on the face as that was cut."]}, "run_times": ["a search for a fragment's poses with the learned potential PET-MAD (131 atoms): 1,040 s on 16 vCPUs (AMD EPYC).", "a search for a step's saddles with the learned potential PET-MAD (131 atoms): 1,685 s on 16 vCPUs (AMD EPYC).", "rev-vdW-DF2 search for a saddle and its ends in our DFT code, with the learned potential PET-MAD choosing the steps (131 atoms): 3,701 s on 16 vCPUs (AMD EPYC).", "rev-vdW-DF2 relaxation of a slab in our DFT code (116 atoms): 125 s on 16 vCPUs (AMD EPYC).", "rev-vdW-DF2 single point on a slab in our DFT code, with a search for lower electronic states, 3 runs (116 to 131 atoms): 76 to 375 s each on 16 vCPUs (AMD EPYC, Intel Xeon).", "r²SCAN+rVV10 single point on a slab in our DFT code, with a search for lower electronic states, 2 runs (116 to 131 atoms): 238 to 307 s each on 16 vCPUs (AMD EPYC).", "optB88-vdW single point on a slab in our DFT code, with a search for lower electronic states, 2 runs (116 to 131 atoms): 67 to 167 s each on 16 vCPUs (AMD EPYC, Intel Xeon).", "RPBE single point on a slab in our DFT code, with a search for lower electronic states, 2 runs (116 to 131 atoms): 52 to 66 s each on 16 vCPUs (AMD EPYC).", "searches for saddles and their ends with a learned potential, and not DFT (131 atoms): 24 s on one shared H100.", "rev-vdW-DF2 force constants of an adsorbate by finite differences in our DFT code, 3 runs (131 atoms): 1,104 to 2,103 s each on 16 vCPUs (AMD EPYC, Intel Xeon)."]}